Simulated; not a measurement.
{"formula": "Sr3Ga2N4", "space_group": "C2/c", "property": "lattice thermal conductivity", "of": {"temperature_K": 600}, "method": {"name": "the phonons' Boltzmann equation with three-phonon, four-phonon and isotope scattering, and wave-like tunnelling between branches, on forces from r²SCAN", "program": "The DFT code, phono3py 4.13 and FourPhonon 1.3, with our own scripts for the force constants", "known_error": "In our test of r²SCAN near 300 K on 7 crystals with such strongly damped phonons, it was typically a factor of 1.4 from the measured value, and mostly too low."}, "notes": ["The crystal is taken as perfectly ordered, and any mixing of its elements on one kind of site, as in a solid solution, would usually lower the conductivity, and greatly if their masses differ widely.", "The conductivity is a mean over directions, for the perfect lattice as it is at 0 K, whether or not that survives to this temperature.", "The force constants were fitted to the forces in 78 randomly displaced supercells, with Born charges found by perturbation theory with r²SCAN.", "The strongest bonds set the cubic forces' share, which says little of a loosely held atom.", "The carriers' medians are weighted by the heat that each mode carries, and that of the free path needn't be the product of the other two. These medians follow whichever modes still carry the heat, so more scattering can raise them.", "Branches are counted from the lowest at each wavevector.", "The phonons' mesh has 350 wavevectors, and a listed mode's share of the heat is that of all its equivalent wavevectors together. The modes nearest Γ also stand for the longer waves that the mesh misses, so their shares, and those of the lowest frequencies, depend on the mesh.", "Tunnelling between branches is in the conductivity, and is left out of the shares of the heat and of the medians.", "An element's sites are numbered in the order in which the structure lists them.", "Wavevectors q are in the reciprocal axes of the conventional cell.", "The remaining notes are on the crystal's structure and ground state.", "The gap in r²SCAN is typically 20 to 30% too narrow, by our tests."], "caution": "Some of these results are doubtful; see the notes after them.", "values": {"conductivity_W_per_m_K": 2.2, "conductivity_by_axis_W_per_m_K": {"a": 2.2, "b": 2.1, "c": 2.3}, "principal_conductivities_W_per_m_K": [2.1, 2.1, 2.4], "isotopically_pure_conductivity_W_per_m_K": 2.2, "conductivity_in_100_nm_grains_W_per_m_K": 1.8, "conductivity_by_axis_within_one_100_nm_grain_W_per_m_K": {"a": 1.8, "b": 1.8, "c": 1.8}, "frequency_below_which_heat_is_carried_in_100_nm_grains_cm-1": {"50%": 61, "90%": 201}, "percent_of_heat_by_the_lowest_three_branches_in_100_nm_grains": 60, "lattice_thermal_diffusivity_mm2_per_s": 0.87, "isochoric_heat_capacity_MJ_per_m3_K": 2.52, "heat_carriers": {"median_free_path_nm": 18, "median_speed_km_per_s": 3.0, "median_lifetime_ps": 5.5, "percent_of_heat_capacity_that_carries_half_the_heat": 0.43}, "frequency_below_which_heat_is_carried_cm-1": {"50%": 55, "90%": 167}, "percent_of_heat_by_frequency_cm-1": {"0 to 50": 45, "50 to 100": 33, "100 to 150": 10, "150 to 200": 4, "200 to 250": 2, "250 to 300": 0, "300 to 350": 0, "over 350": 5}, "percent_of_heat_by_branch": {"1": 19, "2": 29, "3": 20, "4": 2, "5": 2, "6": 3, "7 to 54": 24}, "modes_that_carry_the_most_heat": [{"branch": 2, "at": "q = (1/5, 0, 0)", "equivalent_wavevectors": 2, "frequency_cm-1": 19, "speed_km_per_s": 3.8, "lifetime_ps": 50, "percent_of_heat": 4.9}, {"branch": 1, "at": "q = (0, 0, 1/7)", "equivalent_wavevectors": 2, "frequency_cm-1": 26, "speed_km_per_s": 3.8, "lifetime_ps": 23, "percent_of_heat": 3.5}, {"branch": 3, "at": "q = (0, 0, 1/7)", "equivalent_wavevectors": 2, "frequency_cm-1": 44, "speed_km_per_s": 4.9, "lifetime_ps": 13, "percent_of_heat": 3.4}, {"branch": 3, "at": "q = (1/5, 1/5, 0)", "equivalent_wavevectors": 4, "frequency_cm-1": 55, "speed_km_per_s": 5.4, "lifetime_ps": 6.5, "percent_of_heat": 2.9}, {"branch": 2, "at": "q = (0, 1/5, 0)", "equivalent_wavevectors": 2, "frequency_cm-1": 29, "speed_km_per_s": 3.7, "lifetime_ps": 22, "percent_of_heat": 2.8}, {"branch": 2, "at": "q = (0, 0, 1/7)", "equivalent_wavevectors": 2, "frequency_cm-1": 28, "speed_km_per_s": 3.4, "lifetime_ps": 22, "percent_of_heat": 2.6}, {"branch": 3, "at": "q = (0, 1/5, 0)", "equivalent_wavevectors": 2, "frequency_cm-1": 44, "speed_km_per_s": 5.5, "lifetime_ps": 8.7, "percent_of_heat": 2.6}, {"branch": 3, "at": "q = (1/5, 0, 0)", "equivalent_wavevectors": 2, "frequency_cm-1": 33, "speed_km_per_s": 5.5, "lifetime_ps": 12, "percent_of_heat": 2.5}], "heat_capacity_weighted_anharmonic_linewidth_percent_of_frequency": 4.6, "cubic_forces_at_classical_thermal_displacements_percent_of_harmonic": 24, "four_phonon_percent_of_heat_carrying_phonons_scattering": 10, "tunnelling_percent_of_conductivity": 22}, "structure": {"cell": {"a": 11.239, "b": 8.712, "c": 5.76, "beta": 92.54}, "sites": [["Sr", "4e", 0, 0.1023, 0.25], ["Sr", "8f", 0.121, 0.3637, 0.5571], ["Ga", "8f", 0.2055, 0.1184, 0.9175], ["N", "8f", 0.1245, 0.3171, 0.0195], ["N", "8f", 0.1652, 0.073, 0.5866]], "relaxed_in": "r²SCAN", "starting_structure": "a calculated one from the Alexandria database"}, "ground_state": {"method": "r²SCAN", "program": "dft", "energy_above_hull_meV_per_atom": 12, "magnetic_order": "none"}, "notes_on_the_results": {"notes": ["The direction of the lowest principal value lies along b.", "The conductivity would be 9% higher without four-phonon scattering, and unchanged in the relaxation-time approximation.", "Our own correction for the longest sound waves, which phono3py's mesh samples poorly, gives 14% of the conductivity.", "The grains' walls are taken to scatter every phonon. The conductivity in grains includes 0.48 W/(m K) of tunnelling, which was calculated again with the walls' scattering added to the modes' widths. The values by axis within one grain include tunnelling.", "Tunnelling isn't calculated again for the mean values without four-phonon scattering and with one isotope of each element, but is held at 0.48 W/(m K).", "By the fitted force constants, the lowest optical mode at Γ is 84 cm⁻¹, with 93% of its kinetic energy on Sr (77% on Sr2 and 16% on Sr1); and the lowest mode of the waves that double the cell, at q = (1/2, 1/2, 0), is 56 cm⁻¹, with 64% of its kinetic energy on Sr (37% on Sr1 and 27% on Sr2) and 28% on Ga. A mode can be low because its atoms are heavy, so these shares needn't show which atom is held most loosely.", "At 600 K its phonons are strongly damped. Heat then also shifts their frequencies, which is left out, and can change the value by a third or more.", "A separate calculation of its harmonic spectrum, by frozen waves, found no imaginary mode at its own wavevectors.", "The remaining notes are on the crystal's structure and ground state.", "The crystal lies 12 meV per atom above another structure of this formula, one from the Materials Project in space group Pnna."]}, "run_times": {"this_property": ["Drawing of randomly displaced supercells: 2 s on 4 vCPUs (AMD EPYC).", "r²SCAN single point, 78 runs: from 7 s (54 atoms, 6 k-points) to 26 s (90 atoms, 4 k-points) on 16 vCPUs, summing to 17 min.", "r²SCAN single point, 4 runs (54 atoms, 4 k-points): 12 to 17 s each on 4 vCPUs (AMD EPYC), summing to 59 s.", "r²SCAN DFPT permittivity and Born charges with their ground state (18 atoms, 54 k-points, further k-points of its own for the field's response): 58 s on 16 vCPUs (AMD EPYC).", "phono3py and FourPhonon, phonon Boltzmann transport with three-phonon scattering and randomly sampled four-phonon processes, after a fit of force constants to given forces (18 atoms, 350 three-phonon q-points): 8.3 min on 16 vCPUs (AMD EPYC).", "Together these used 7.1 vCPU-hours."]}}